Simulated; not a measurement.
{"formula": "Al2P2Se6", "space_group": "R3", "property": "band gap under pressure", "method": {"name": "r²SCAN+rVV10, from cells of slightly less and more volume with the shape and atoms relaxed, at 0 K", "program": "dft", "known_error": "In our tests of r²SCAN on nine mostly stiff crystals without moments, the gap's dE/d ln V was on average 1.0 eV from the measured one and its dE/dP 7 meV per GPa, though a soft crystal's error per GPa can be many times that."}, "notes": ["Its molecules, chains or layers are only weakly bound to one another, so the modulus, and any slope per GPa, is rough."], "caution": "Some of these results are doubtful; see the notes after them.", "structure": {"cell": {"a": 6.424, "c": 19.122}, "sites": [["Al", "3a", 0, 0, 0], ["Al", "3a", 0, 0, 0.3334], ["P", "3a", 0, 0, 0.5826], ["P", "3a", 0, 0, 0.7029], ["Se", "9b", -0.0021, 0.6747, 0.7488], ["Se", "9b", 0.0492, 0.3335, 0.9237]], "relaxed_in": "r²SCAN+rVV10", "starting_structure": "a calculated one from the Open Quantum Materials Database"}, "values": {"gap_slope_with_pressure_meV_per_GPa": -42.6, "gap_slope_with_log_volume_eV": 1.07, "least_direct_gap_slope_with_log_volume_eV": 0.8, "hydrostatic_bulk_modulus_GPa": 25.0}, "ground_state": {"method": "r²SCAN+rVV10", "program": "dft", "energy_above_hull_meV_per_atom": 86, "band_gap_eV": 0.76, "magnetic_order": "none"}, "notes_on_the_results": {"notes": ["With 2% less and more volume (steps of 0.02 in ln V), and the shape and atoms relaxed, the pressure changes by +0.56 and −0.44 GPa, which is a bulk modulus of 25.0 GPa. Each 1% of volume changes a by 0.13% and c by 0.74%.", "The r²SCAN+rVV10 gap changes by −21 meV when squeezed and by +22 meV when stretched, so dE/d ln V is 1.07 eV and dE/dP is −42.6 meV per GPa.", "The least direct gap changes by −15 meV when squeezed and by +17 meV when stretched, so its dE/d ln V is 0.80 eV and its dE/dP is −32.1 meV per GPa.", "A slope of under 1 eV in the volume is within the method's error, so even its sign is unsure.", "The remaining notes are on the crystal's structure and ground state.", "At its size, the gap in r²SCAN+rVV10 is typically 20 to 40% too narrow, by our tests, and can be under half the real one."]}, "run_times": {"this_property": ["r²SCAN+rVV10 relaxation in a fixed cell, 5 runs (10 atoms, 196 k-points): from 10 s (1 step) to 34 s (9 steps) on 16 vCPUs (AMD EPYC), summing to 1.7 min.", "r²SCAN+rVV10 single point with band energies (10 atoms, 100 k-points, bands at 41 k-points): 16 s on 4 vCPUs (AMD EPYC).", "r²SCAN+rVV10 single point with band energies, 2 runs (10 atoms, 100 k-points, bands at 41 k-points): 8 to 9 s each on 16 vCPUs (AMD EPYC).", "Together these used 33 vCPU-minutes."]}}